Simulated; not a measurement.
{"material": "amorphous Sn₅₀In₂₉Mg₂₁ oxide", "family": "amorphous oxide semiconductors", "design": {"base": "Sn", "second": "Mg", "second_percent": 21, "third": "In", "third_percent": 29, "fourth": null, "fourth_percent": 0}, "nominal_atomic_percent": {"In": 10.96, "Mg": 7.94, "O": 62.19, "Sn": 18.9}, "method": "One cell of this glass, which learned potentials quenched from the melt and DFT then relaxed. One cell's values scatter about the glass's. Springs kept the hot anions from pairing. So fast a quench leaves more disorder than a real glass has, and the composition may really crystallise or unmix. VASP then calculated the cells in r²SCAN+rVV10 at one k-point, without spin. A cell counts as relaxed if no force is over 0.15 eV/Å. A learned potential proposes how the ions follow a strain or a field, and directions in which it slides are pinned. That can leave one cell's modulus a fifth too high. The moduli are Voigt's averages, an upper bound. Neighbours are counted within 1.32 times the cation's usual distance to its three nearest anions, and their means are over the cations. The mean bond length averages each kind of bond's median. The formation energy is from the elements' crystals and molecules, whose runs had their own cutoff and k-meshes, with no correction. The electrons' responses are plain r²SCAN's. ε∞ is from our DFT code, by perturbation theory on a 3×3×3 mesh, with the cells as VASP had relaxed them. The ions' part of κ is VASP's, with Born charges from a finite field at one k-point. The spectrum is VASP's, of independent electrons on a 3×3×3 mesh, with the empty bands raised by HSE06's shift. Tauc's line is fitted where α is 30,000 to 200,000 per cm, and no gap is given where it ends well below the cells' lowest transitions. The index is at 633 nm, from our DFT code's ε∞, with that spectrum's dispersion.", "check_against_measurements": {"summary": "Against measurements on dense films and bulk glasses of oxides and oxynitrides, this method's mean error, and its root-mean-square error in a change, were: density 1% low and 5% (45 cases); Young's modulus 18% low and 21% (29 cases); index 1% high and 3% (34 cases); dielectric constant κ 3% low and 37% (76 cases); Tauc gap 13% low and 23% (31 cases, and 1 with no value). Over amorphous materials of all sorts, they were 1% high and 2% for 50 bond lengths, and 1% high and 13% for 53 coordination numbers. No formation energy or thermal conductivity was compared. Those cases had ε∞ from VASP's finite field at one k-point, so the index and κ with our DFT code's ε∞ haven't been compared with measurements.", "properties": {"density": {"bar": "met", "least_change_taken_as_resolved": "12%"}, "Young's modulus": {"bar": "missed, with an error in a change of 21% (23% among films), against a bar of 11% and 64% for predicting no change", "least_change_taken_as_resolved": "26%"}, "refractive index": {"bar": "missed, with an error in a change of 4.1% among films, against a bar of 3.5% and 19% for predicting no change", "least_change_taken_as_resolved": "7%"}, "dielectric constant κ": {"bar": "missed, with an error in a change of 37% (45% among films), against a bar of 15% and 90% for predicting no change", "least_change_taken_as_resolved": "57%"}, "mean bond length": {"bar": "missed, with an error in a change of 2.7% among films, against a bar of 2% and 22% for predicting no change", "least_change_taken_as_resolved": "4%"}, "mean coordination number": {"bar": "missed, with an error in a change of 13% (15% among films), against a bar of 10% and 69% for predicting no change", "least_change_taken_as_resolved": "17%"}}}, "atoms_in_the_cell": {"In": 12, "Mg": 8, "O": 64, "Sn": 19}, "density_g_per_cm3": 6.086, "youngs_modulus_gpa": 128.706, "mean_coordination": 5.692, "mean_bond_length_angstrom": 2.101, "formation_energy_ev_per_atom": -1.938, "static_dielectric_constant": 13.028, "refractive_index": 2.073, "bulk_modulus_gpa": 117.048, "shear_modulus_gpa": 48.873, "electronic_dielectric_constant": 4.09, "hse06_gap_between_levels_at_gamma_ev": 2.485, "failures": [], "structure_from_the_learned_potential": {"cubic_cell_side_angstrom": 11.0, "positions_angstrom": {"In": [[3.805, 0.078, 2.518], [3.513, 7.32, 0.247], [2.429, 1.7, 8.235], [10.215, 0.609, 8.76], [5.835, 4.406, 6.076], [2.914, 8.877, 8.289], [0.524, 7.576, 9.27], [0.936, 5.064, 0.921], [9.355, 9.354, 5.023], [8.575, 6.078, 6.444], [5.536, 7.226, 7.67], [7.846, 3.364, 8.87]], "Mg": [[5.986, 5.469, 0.796], [9.773, 4.057, 3.83], [8.998, 3.773, 1.01], [7.166, 10.005, 2.931], [8.931, 1.374, 3.229], [8.81, 8.892, 8.001], [2.727, 10.594, 10.775], [0.419, 7.088, 5.883]], "O": [[2.499, 8.946, 3.281], [2.102, 2.147, 5.912], [9.273, 2.022, 5.254], [8.219, 3.299, 2.919], [1.953, 6.708, 1.628], [10.388, 9.356, 9.355], [5.865, 4.682, 3.997], [1.47, 5.617, 9.822], [9.427, 7.504, 0.69], [3.563, 2.962, 9.629], [1.951, 3.891, 7.891], [10.192, 5.16, 2.066], [0.429, 3.355, 4.577], [9.934, 6.173, 9.161], [1.304, 7.956, 7.409], [5.042, 5.12, 7.875], [4.097, 8.497, 6.673], [7.724, 4.946, 10.502], [3.762, 3.985, 5.518], [0.043, 10.786, 4.523], [6.036, 10.583, 6.289], [4.253, 9.299, 0.551], [6.177, 7.181, 10.76], [5.529, 9.198, 8.674], [7.72, 4.257, 7.028], [10.219, 2.141, 1.986], [4.362, 1.703, 7.249], [7.982, 8.869, 9.816], [8.963, 10.658, 7.07], [9.653, 7.935, 6.463], [7.066, 1.517, 7.95], [4.37, 2.091, 3.257], [3.85, 1.056, 0.685], [9.233, 0.417, 10.595], [10.841, 3.644, 10.751], [1.995, 8.686, 10.304], [4.645, 6.568, 2.158], [6.554, 6.525, 5.755], [7.411, 9.885, 1.007], [3.408, 0.059, 4.786], [4.015, 5.121, 10.991], [8.127, 10.87, 4.377], [7.871, 2.649, 10.793], [7.613, 7.097, 8.101], [6.007, 0.237, 10.153], [4.596, 7.566, 4.456], [10.684, 8.11, 3.74], [1.149, 0.975, 10.071], [7.418, 6.075, 2.148], [9.291, 5.81, 4.509], [6.238, 2.258, 5.171], [7.044, 1.079, 2.312], [0.67, 0.759, 7.359], [3.407, 10.854, 8.836], [1.848, 6.114, 4.758], [5.326, 9.91, 3.298], [7.826, 8.195, 3.646], [5.675, 3.544, 1.289], [2.037, 3.273, 1.36], [10.004, 10.109, 1.957], [0.099, 5.247, 6.797], [3.776, 7.025, 9.081], [1.677, 0.105, 1.749], [9.879, 2.815, 8.359]], "Sn": [[9.403, 9.481, 0.172], [7.4, 0.908, 0.369], [3.008, 6.978, 3.347], [7.677, 0.964, 6.079], [4.035, 1.939, 5.266], [5.401, 0.228, 8.186], [3.421, 4.955, 9.049], [6.028, 9.176, 10.627], [0.214, 1.517, 5.546], [0.686, 1.835, 0.791], [0.707, 9.732, 2.92], [9.227, 6.853, 2.742], [6.284, 2.919, 3.104], [0.039, 4.43, 8.751], [1.756, 4.303, 5.775], [4.661, 9.526, 5.117], [8.123, 6.788, 10.066], [6.24, 6.657, 3.679], [3.899, 3.035, 0.605]]}}, "structure_relaxed_by_dft": {"cubic_cell_side_angstrom": 10.98, "positions_angstrom": {"In": [[3.81, 0.076, 2.498], [3.512, 7.314, 0.252], [2.422, 1.693, 8.226], [10.191, 0.607, 8.741], [5.82, 4.403, 6.065], [2.9, 8.864, 8.275], [0.514, 7.559, 9.267], [0.935, 5.055, 0.918], [9.338, 9.329, 5.012], [8.584, 6.051, 6.443], [5.529, 7.214, 7.652], [7.822, 3.357, 8.853]], "Mg": [[5.97, 5.461, 0.796], [9.753, 4.054, 3.816], [8.971, 3.779, 1.008], [7.153, 9.986, 2.926], [8.903, 1.381, 3.229], [8.785, 8.875, 7.982], [2.711, 10.579, 10.754], [0.42, 7.082, 5.867]], "O": [[2.511, 8.92, 3.304], [2.098, 2.144, 5.89], [9.256, 2.014, 5.247], [8.199, 3.297, 2.91], [1.943, 6.7, 1.633], [10.372, 9.346, 9.328], [5.844, 4.68, 3.983], [1.468, 5.604, 9.806], [9.417, 7.491, 0.691], [3.546, 2.958, 9.612], [1.943, 3.898, 7.867], [10.172, 5.149, 2.057], [0.425, 3.352, 4.557], [9.907, 6.153, 9.151], [1.308, 7.913, 7.403], [5.046, 5.094, 7.879], [4.085, 8.491, 6.665], [7.692, 4.934, 10.493], [3.751, 3.991, 5.499], [0.062, 10.757, 4.515], [6.02, 10.56, 6.264], [4.243, 9.297, 0.558], [6.149, 7.172, 10.734], [5.535, 9.184, 8.654], [7.704, 4.236, 7.008], [10.197, 2.138, 1.996], [4.348, 1.696, 7.23], [7.974, 8.851, 9.801], [8.941, 10.638, 7.059], [9.639, 7.92, 6.457], [7.049, 1.514, 7.934], [4.344, 2.103, 3.239], [3.851, 1.053, 0.67], [9.228, 0.421, 10.585], [10.82, 3.629, 10.726], [1.985, 8.674, 10.297], [4.642, 6.557, 2.146], [6.557, 6.516, 5.752], [7.409, 9.868, 1.008], [3.396, 0.063, 4.767], [3.999, 5.115, 0.001], [8.121, 10.852, 4.362], [7.879, 2.645, 10.769], [7.6, 7.075, 8.088], [6.001, 0.246, 10.132], [4.588, 7.535, 4.465], [10.68, 8.087, 3.736], [1.144, 0.97, 10.049], [7.406, 6.071, 2.137], [9.262, 5.8, 4.494], [6.222, 2.253, 5.157], [7.016, 1.072, 2.318], [0.669, 0.756, 7.341], [3.401, 10.835, 8.823], [1.849, 6.1, 4.754], [5.315, 9.881, 3.286], [7.817, 8.189, 3.64], [5.675, 3.528, 1.269], [2.028, 3.263, 1.371], [10.01, 10.074, 1.948], [0.069, 5.236, 6.777], [3.767, 7.015, 9.054], [1.68, 0.103, 1.751], [9.859, 2.804, 8.333]], "Sn": [[9.394, 9.465, 0.168], [7.388, 0.915, 0.375], [3.013, 6.955, 3.342], [7.659, 0.959, 6.063], [4.026, 1.942, 5.248], [5.393, 0.225, 8.168], [3.414, 4.95, 9.035], [6.019, 9.169, 10.61], [0.216, 1.51, 5.527], [0.671, 1.827, 0.788], [0.726, 9.704, 2.921], [9.217, 6.844, 2.733], [6.264, 2.918, 3.096], [0.032, 4.418, 8.734], [1.744, 4.296, 5.758], [4.635, 9.505, 5.1], [8.101, 6.771, 10.051], [6.241, 6.648, 3.68], [3.887, 3.03, 0.61]]}}, "run_times": ["r²SCAN response to a field in our DFT code, 4 runs (98 to 103 atoms): 27 to 36 s each on one H100."]}